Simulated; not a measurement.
{"formula": "AgNiPd2O6", "space_group": "C2/m", "property": "phonon spectrum", "method": {"name": "harmonic phonons by finite displacements in r²SCAN+U", "program": "The DFT code for the forces and phonopy 4.13 for the interpolation, with our own scripts for the force constants and sums", "known_error": "In our tests on crystals that r²SCAN makes magnetic metals, the highest optical frequency at Γ, without any longitudinal shift, was typically 4% from the measured one and at worst 19% (12 crystals), but it gave a stable ferromagnet (hcp Co) a large imaginary mode in two programs."}, "notes": ["The force constants are from frozen waves at 6 distinct wavevectors, on a superlattice that is at least 10 Å across. The softest waves were calculated again with more k-points.", "The electrons are smeared by 0.15 eV, which weakens any anomaly that comes from the Fermi surface.", "The sums over the modes are given whether or not the crystal survives to each temperature, and leave out anharmonicity, thermal expansion, the electrons' part and the spins' part.", "The k-points can move a metal's low modes far: in our tests a denser mesh raised one by half in one metal, and made a large imaginary one real in another.", "The spectrum is that of this magnetic state, and weak moments that the real metal lacks could hide an instability.", "An instability that the Fermi surface causes between the calculated wavevectors could be missed, as could a weak one to a uniform strain.", "The Debye temperature is that of a Debye spectrum with the same mean frequency, and can lie far from the usual one, which rests on the sound waves.", "A negative frequency is an imaginary one.", "Wavevectors q are in the reciprocal axes of the conventional cell. After ≡ comes the shortest equivalent one.", "The remaining notes are on the crystal's structure and ground state.", "r²SCAN+U can choose the wrong magnetic order, or give one to a crystal that really has none."], "caution": "Some of these results are doubtful; see the notes after them.", "structure": {"cell": {"a": 5.223, "b": 8.906, "c": 5.915, "beta": 106.85}, "sites": [["Ag", "2a", 0, 0, 0], ["Ni", "2d", 0, 0.5, 0.5], ["Pd", "4h", 0, 0.1668, 0.5], ["O", "4i", 0.2089, 0, 0.6897], ["O", "8j", 0.2215, 0.3427, 0.6727]], "relaxed_in": "r²SCAN+U (U = 2.4 eV on Ni)", "starting_structure": "a calculated one, made by putting other elements into a structure from the Materials Project or the Crystallography Open Database and relaxing it with the learned potential PET-OMat"}, "values": {"has_imaginary_modes": null, "highest_frequency_cm-1": 603, "optical_frequencies_at_gamma_cm-1": [58, 65, 158, 186, 200, 290, 296, 314, 316, 345, 347, 375, 446, 458, 478, 491, 492, 502, 510, 528, 530, 531, 546, 551, 554, 562, 596], "frequencies_at_zone_boundary_cm-1": {"q = (0, 0, 1/2)": [13, 21, 49, 58, 80, 140, 190, 200, 283, 297, 315, 317, 348, 355, 365, 458, 458, 467, 485, 494, 506, 509, 528, 532, 536, 546, 549, 557, 564, 603], "q = (1, 0, 1/2) ≡ (0, 1, 1/2)": [46, 61, 112, 113, 136, 145, 181, 199, 215, 242, 266, 304, 345, 353, 388, 466, 468, 491, 497, 502, 511, 513, 520, 533, 537, 545, 555, 565, 573, 577], "q = (1/2, 1/2, 1/2)": [48, 50, 106, 116, 140, 146, 182, 202, 217, 229, 257, 328, 356, 359, 372, 435, 458, 499, 504, 513, 516, 519, 528, 529, 533, 544, 552, 567, 573, 576], "q = (1/2, 1/2, 0)": [52, 59, 91, 107, 144, 158, 180, 202, 222, 227, 256, 344, 354, 358, 362, 460, 469, 499, 501, 508, 510, 520, 527, 533, 534, 543, 554, 560, 574, 576], "q = (1, 0, 0) ≡ (0, 1, 0)": [54, 57, 93, 104, 142, 161, 183, 198, 217, 234, 267, 309, 324, 342, 404, 447, 455, 487, 507, 511, 512, 512, 521, 531, 537, 542, 555, 571, 574, 578]}, "dispersion_cm-1": {"(ζ, 0, 0)": {"ζ = 0": [0, 0, 0, 58, 65, 158, 186, 200, 290, 296, 314, 316, 345, 347, 375, 446, 458, 478, 491, 492, 502, 510, 528, 530, 531, 546, 551, 554, 562, 596], "ζ = 1/2*": [53, 58, 83, 135, 139, 156, 179, 195, 208, 226, 290, 296, 345, 370, 394, 465, 466, 488, 498, 508, 510, 521, 524, 529, 535, 541, 551, 563, 578, 580], "ζ = 1": [54, 57, 93, 104, 142, 161, 183, 198, 217, 234, 267, 309, 324, 342, 404, 447, 455, 487, 507, 511, 512, 512, 521, 531, 537, 542, 555, 571, 574, 578]}, "(0, ζ, 0)": {"ζ = 0": [0, 0, 0, 58, 65, 158, 186, 200, 290, 296, 314, 316, 345, 347, 375, 446, 458, 478, 491, 492, 502, 510, 528, 530, 531, 546, 551, 554, 562, 596], "ζ = 1/2*": [-21, 53, 53, 96, 134, 148, 181, 192, 249, 257, 298, 324, 336, 340, 392, 440, 453, 475, 501, 507, 510, 523, 524, 537, 539, 546, 554, 561, 569, 571], "ζ = 1": [54, 57, 93, 104, 142, 161, 183, 198, 217, 234, 267, 309, 324, 342, 404, 447, 455, 487, 507, 511, 512, 512, 521, 531, 537, 542, 555, 571, 574, 578]}, "(0, 0, ζ)": {"ζ = 0": [0, 0, 0, 58, 65, 158, 186, 200, 290, 296, 314, 316, 345, 347, 375, 446, 458, 478, 491, 492, 502, 510, 528, 530, 531, 546, 551, 554, 562, 596], "ζ = 1/4*": [9, 13, 53, 54, 62, 151, 188, 200, 287, 297, 315, 316, 348, 349, 371, 450, 458, 474, 488, 493, 504, 510, 528, 531, 534, 546, 550, 555, 563, 599], "ζ = 1/2": [13, 21, 49, 58, 80, 140, 190, 200, 283, 297, 315, 317, 348, 355, 365, 458, 458, 467, 485, 494, 506, 509, 528, 532, 536, 546, 549, 557, 564, 603]}}, "density_of_states": {"bin_width_cm-1": 40, "percent_of_modes": [1, 8, 3, 7, 7, 4, 3, 4, 7, 5, 0, 8, 14, 19, 9, 0]}, "mean_frequency_cm-1": 364, "mean_frequency_by_element_cm-1": {"Ag": 83, "Ni": 291, "Pd": 264, "O": 457}, "debye_temperature_of_the_mean_frequency_K": 699, "widest_gap_cm-1": 31, "branch_groups": [{"branches": 15, "range_cm-1": [0, 404], "kinetic_energy_percent": {"O": 32, "Pd": 32, "Ag": 20, "Ni": 16}}, {"branches": 15, "range_cm-1": [435, 603], "kinetic_energy_percent": {"O": 88}}], "zero_point_energy_meV_per_atom": 67.8, "vibrational_free_energy_meV_per_atom": {"50 K": 67, "100 K": 65, "200 K": 56, "298 K": 40, "600 K": -47, "1000 K": -216}, "vibrational_entropy_J_per_K_mol_atoms": {"50 K": 2.1, "100 K": 5.5, "200 K": 12.8, "298 K": 19.4, "600 K": 34.3, "1000 K": 46.5}, "isochoric_heat_capacity_J_per_K_mol_atoms": {"50 K": 3.2, "100 K": 7.1, "200 K": 14.5, "298 K": 18.8, "600 K": 23.1, "1000 K": 24.3}, "isochoric_specific_heat_at_298_K_J_per_g_K": 0.396, "mean_on_site_force_constant_N_per_m": {"Ag": 59, "Ni": 360, "Pd": 591, "O": 211}, "rms_displacement_along_one_axis_at_298_K_Å": null, "rms_displacement_along_one_axis_at_0_K_Å": null, "rms_displacement_by_axis_at_298_K_Å": null}, "ground_state": {"method": "r²SCAN+U", "program": "dft", "energy_above_hull_meV_per_atom": 54, "magnetic_order": "ferromagnetic", "kind_of_order_is_decided_in_this_method": false}, "notes_on_the_results": {"notes": ["No mode is imaginary at the wavevectors that were calculated. Between them the interpolation dips to 25i cm⁻¹ in a few modes, which is probably its own error. Calculated directly at q = (0, 2/5, 0), where it gave 25i, the lowest mode is 22 cm⁻¹.", "The zone's boundary is listed only where a wave doubles the cell. The softest mode there has 60% of its kinetic energy on Pd, 26% on O and 14% on Ni, and moves the atoms mostly along a.", "The displacements are unsettled and may be far off, and the sums at 50 to 200 K are less sure than the rest, since they rest on the longest waves, which the interpolation makes too soft.", "A mode at Γ or on the zone's boundary is too soft, beside the calculation's noise, to be sure of its frequency or that it's real.", "It's calculated as a metal, without LO–TO splitting, so if the real crystal has a gap, the top of each band of modes may be too low.", "The forces are those of its calculated ferromagnetic order at 0 K.", "The dispersion's lines are in the reciprocal axes of the conventional cell, and run from Γ up to the wave that doubles the primitive cell. A point with * is interpolated, which is least sure for the lowest branches, and can make a real mode imaginary. Here the interpolation may well make the lowest modes too soft.", "The remaining notes are on the crystal's structure and ground state.", "The magnetic order is undecided, since the lowest states are too close to rank with confidence.", "The gap depends on the order: in r²SCAN+U and on the same k-points, another state, with opposed spins and no net moment, has a gap of 0.40 eV.", "The crystal comes out as a metal with its U, which suits insulators: a U favours moments, and an order of charges or orbitals that would open a gap can be missed."]}, "run_times": {"this_property": ["r²SCAN+U single point, 105 runs (spin-polarised): from 25 s (10 atoms, 504 k-points) to 6.5 min (50 atoms, 140 k-points) on 16 vCPUs (AMD EPYC), summing to 3.1 h.", "phonopy, phonon spectrum and thermal properties from given force constants (10 atoms): 3 s on 4 vCPUs (AMD EPYC).", "phonopy, phonon density of states from given force constants (10 atoms): 2 s on 4 vCPUs (AMD EPYC).", "phonopy, phonon dispersion from given force constants (10 atoms): 2 s on 4 vCPUs (AMD EPYC).", "Together these used 49 vCPU-hours."]}}